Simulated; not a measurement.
{"material": "amorphous In₁₄Ge₁₁Te₇₅", "family": "selector and phase-change alloys", "design": {"base": "Te", "second": "In", "second_percent": 14, "third": "Ge", "third_percent": 11, "fourth": null, "fourth_percent": 0}, "nominal_atomic_percent": {"Ge": 11.0, "In": 14.0, "Te": 75.0}, "method": "One cell of this glass, which learned potentials quenched from the melt and DFT then relaxed. One cell's values scatter about the glass's. The melts were cooled under a load, which was chosen to bring six trial glasses near their measured densities. So fast a quench leaves more disorder than a real glass has, and the composition may really crystallise or unmix. VASP then calculated the cells in r²SCAN+rVV10 at one k-point, without spin. A cell counts as relaxed if no force is over 0.15 eV/Å. A learned potential proposes how the ions follow a strain or a field, and directions in which it slides are pinned. That can leave one cell's modulus a fifth too high. The moduli are Voigt's averages, an upper bound. Neighbours are counted within 0.4 Å of the sum of their covalent radii but not across four-membered rings, and their means are over the atoms. The mean bond length averages each kind of bond's median. The formation energy is from the elements' crystals and molecules, whose runs had their own cutoff and k-meshes, with no correction. The electrons' responses are plain r²SCAN's. The spectrum is of independent electrons on a finer mesh, with the empty bands raised by HSE06's shift. Tauc's line is fitted where α is 100,000 to 400,000 per cm. The index is at 1550 nm, from that spectrum alone. The index leaves out the defects' absorption, below the Tauc gap or under 0.25 eV in r²SCAN. A nearly gapless cell's index can be a fifth from the others'.", "check_against_measurements": {"summary": "Against measurements on chalcogenide films and glasses, this method's mean error, and its root-mean-square error in a change, were: density 3% low and 4% (32 cases, and 1 with no value); Young's modulus 14% low and 20% (32 cases); index 7% high and 11% (18 cases); dielectric constant κ 4% high and 24% (8 cases, and 2 with no value); Tauc gap 22% low and 29% (27 cases). Over amorphous materials of all sorts, they were 1% high and 2% for 50 bond lengths, and 1% high and 13% for 53 coordination numbers. Between like materials the Tauc gap did no better than predicting no change. There were too few cases to judge dielectric constant κ. No formation energy or thermal conductivity was compared.", "properties": {"density": {"bar": "met", "least_change_taken_as_resolved": "10%"}, "Young's modulus": {"bar": "missed, with an error in a change of 20%, against a bar of 13% and 44% for predicting no change", "least_change_taken_as_resolved": "22%"}, "refractive index": {"bar": "missed, with an error in a change of 11%, against a bar of 3.5% and 22% for predicting no change", "least_change_taken_as_resolved": "13%"}, "mean bond length": {"bar": "missed, with an error in a change of 2.7% among films, against a bar of 2% and 22% for predicting no change", "least_change_taken_as_resolved": "4%"}, "mean coordination number": {"bar": "missed, with an error in a change of 13% (15% among films), against a bar of 10% and 69% for predicting no change", "least_change_taken_as_resolved": "17%"}}, "failed": {"Tauc gap, between like materials": "an error in a change of 29%, against a bar of 9% and 24% for predicting no change"}}, "atoms_in_the_cell": {"Ge": 11, "In": 14, "Te": 75}, "density_g_per_cm3": 5.601, "youngs_modulus_gpa": 20.643, "mean_coordination": 2.8, "mean_bond_length_angstrom": 2.821, "formation_energy_ev_per_atom": -0.054, "bulk_modulus_gpa": 17.12, "shear_modulus_gpa": 7.945, "failures": [], "structure_from_the_learned_potential": {"cubic_cell_side_angstrom": 15.034, "positions_angstrom": {"Ge": [[0.267, 14.025, 8.132], [11.237, 3.066, 8.071], [3.47, 10.97, 5.538], [5.481, 11.842, 13.1], [12.499, 6.932, 9.705], [8.799, 14.443, 12.778], [11.778, 4.283, 6.023], [5.869, 14.492, 3.757], [10.306, 2.008, 11.064], [2.616, 4.548, 13.206], [4.443, 0.457, 14.043]], "In": [[10.357, 10.997, 8.574], [1.97, 3.763, 2.17], [13.055, 10.117, 0.57], [3.839, 0.094, 7.292], [0.678, 7.34, 14.81], [1.906, 7.477, 4.061], [4.094, 7.381, 7.76], [4.492, 3.399, 10.074], [3.933, 10.204, 1.604], [7.756, 6.317, 5.571], [11.356, 11.798, 3.865], [12.154, 8.696, 6.12], [10.876, 9.54, 12.379], [7.495, 2.213, 7.113]], "Te": [[13.273, 2.204, 9.514], [7.324, 4.919, 8.12], [1.597, 1.143, 8.627], [2.109, 6.843, 12.113], [14.104, 9.127, 9.413], [12.33, 11.557, 6.544], [10.482, 10.786, 14.821], [9.949, 4.679, 9.638], [2.373, 2.495, 11.696], [12.831, 14.521, 8.639], [1.045, 4.916, 4.487], [13.317, 6.215, 6.81], [4.019, 1.232, 4.753], [12.842, 1.987, 5.073], [4.402, 4.578, 7.412], [10.576, 8.937, 3.669], [0.684, 13.611, 5.608], [7.058, 1.999, 4.309], [14.048, 0.79, 14.375], [9.886, 1.612, 3.796], [14.32, 5.068, 10.607], [7.421, 9.01, 13.95], [5.561, 5.495, 4.036], [9.846, 0.924, 7.808], [10.482, 2.506, 0.61], [6.049, 8.839, 9.049], [1.315, 7.461, 7.87], [4.39, 2.764, 1.377], [14.667, 9.538, 13.344], [1.102, 4.765, 8.534], [11.687, 3.307, 13.107], [4.423, 8.513, 5.082], [13.553, 7.698, 1.979], [7.762, 3.285, 0.058], [4.41, 9.916, 11.024], [7.741, 1.726, 12.249], [2.863, 11.288, 14.285], [0.961, 1.044, 2.636], [1.28, 12.059, 9.54], [12.675, 7.388, 12.764], [6.002, 13.67, 0.388], [9.278, 13.777, 3.765], [12.383, 11.113, 10.581], [4.371, 13.894, 11.605], [6.171, 5.101, 11.477], [8.37, 9.319, 5.528], [0.664, 1.548, 5.462], [2.958, 7.503, 1.418], [8.045, 12.121, 11.763], [9.974, 6.661, 0.33], [10.056, 5.631, 12.687], [0.498, 4.421, 14.818], [11.974, 4.987, 1.29], [11.232, 14.405, 11.91], [6.501, 9.101, 1.772], [12.34, 13.569, 14.525], [14.838, 9.336, 4.235], [8.246, 12.756, 9.06], [6.989, 13.245, 5.979], [5.854, 1.031, 9.052], [5.136, 4.643, 14.151], [4.651, 12.375, 7.481], [3.301, 12.331, 3.349], [7.155, 11.131, 3.535], [8.754, 14.098, 0.302], [13.331, 1.614, 1.946], [13.553, 12.403, 2.17], [9.93, 8.265, 8.05], [9.939, 5.046, 4.311], [1.041, 10.716, 6.496], [8.6, 8.297, 11.391], [4.669, 8.144, 13.15], [1.621, 13.604, 11.798], [2.516, 13.908, 0.21], [7.553, 5.587, 1.895]]}}, "structure_relaxed_by_dft": {"cubic_cell_side_angstrom": 15.256, "positions_angstrom": {"Ge": [[0.218, 14.364, 8.2], [11.331, 3.101, 8.247], [3.569, 11.066, 5.72], [5.479, 12.236, 13.374], [12.664, 6.774, 9.558], [8.834, 14.653, 12.858], [11.931, 4.349, 6.225], [5.678, 14.651, 3.817], [10.488, 1.997, 11.321], [2.793, 4.63, 13.323], [4.509, 0.648, 14.141]], "In": [[10.53, 11.205, 8.682], [2.022, 3.95, 2.133], [13.226, 10.104, 0.715], [3.749, 0.315, 7.29], [1.207, 7.483, 14.62], [1.896, 7.712, 4.09], [4.224, 7.516, 7.898], [4.626, 3.414, 10.188], [4.134, 10.618, 1.557], [7.952, 6.37, 5.695], [11.428, 11.7, 3.892], [12.644, 8.97, 6.55], [11.092, 9.418, 12.543], [7.61, 2.296, 7.01]], "Te": [[13.346, 2.192, 9.726], [7.408, 4.955, 8.226], [1.46, 1.367, 8.587], [2.418, 6.917, 12.12], [14.191, 9.166, 9.426], [12.391, 11.919, 6.604], [10.681, 10.752, 14.993], [10.054, 4.682, 9.862], [2.498, 2.537, 11.843], [13.062, 14.713, 9.067], [1.114, 5.123, 4.459], [13.613, 6.206, 6.939], [3.997, 1.343, 4.727], [12.997, 2.045, 5.284], [4.521, 4.693, 7.569], [10.95, 8.813, 3.946], [0.559, 13.87, 5.639], [7.268, 1.898, 4.165], [14.05, 0.701, 14.56], [9.936, 1.183, 3.601], [14.554, 5.23, 10.783], [7.67, 9.209, 13.942], [5.681, 5.818, 4.138], [9.955, 0.973, 7.75], [10.497, 2.156, 0.952], [5.952, 9.359, 9.055], [1.429, 7.601, 8.053], [4.531, 3.076, 1.393], [14.812, 9.523, 13.71], [1.256, 4.941, 8.823], [11.87, 3.138, 13.409], [4.565, 8.364, 5.097], [13.332, 7.884, 2.517], [7.85, 3.386, 15.053], [4.422, 10.234, 11.197], [7.782, 1.737, 12.312], [2.878, 11.738, 14.516], [1.128, 1.219, 2.672], [1.319, 12.416, 9.618], [12.757, 7.194, 13.1], [6.018, 14.055, 0.368], [9.039, 13.212, 3.532], [12.523, 11.106, 10.74], [4.453, 14.263, 11.771], [6.221, 5.163, 11.624], [8.503, 9.238, 6.04], [0.474, 1.713, 5.544], [3.009, 7.919, 1.468], [7.978, 12.389, 11.808], [10.439, 6.432, 0.598], [10.294, 5.463, 13.055], [0.64, 4.634, 14.932], [12.265, 4.377, 1.49], [11.334, 14.559, 12.113], [6.736, 9.539, 1.677], [12.412, 13.559, 14.727], [14.976, 9.539, 4.458], [8.393, 12.916, 9.111], [6.7, 13.577, 6.157], [5.901, 1.103, 8.982], [5.295, 4.831, 14.405], [4.444, 12.816, 7.642], [3.342, 12.529, 3.509], [7.096, 11.165, 3.892], [8.803, 14.193, 0.148], [13.635, 1.519, 1.919], [13.618, 12.498, 2.208], [10.22, 8.4, 8.231], [10.109, 5.016, 4.485], [1.017, 11.159, 6.577], [8.769, 8.345, 11.46], [5.062, 8.432, 13.212], [1.682, 13.948, 11.9], [2.541, 14.377, 0.155], [7.996, 5.611, 1.708]]}}, "run_times": ["melt and quench on a learned NEP in LAMMPS, and an anneal on PET-MAD-S 1.6, 6 runs (100 atoms): 756 to 1,438 s each on 4 vCPUs (AMD EPYC, Intel Xeon).", "r²SCAN+rVV10 relaxation in VASP, 6 runs (100 atoms): 972 to 4,157 s each on 16 vCPUs (AMD EPYC).", "r²SCAN response to a field in VASP, with no result, 3 runs: 126 to 5,978 s each on 16 vCPUs (AMD EPYC, Intel Xeon).", "r²SCAN+rVV10 elastic constants in VASP, 6 runs (100 atoms): 1,029 to 2,139 s each on 16 vCPUs (AMD EPYC, Intel Xeon).", "HSE06 levels in VASP, 4 runs (100 atoms): 186 to 273 s each on 16 vCPUs (AMD EPYC, Intel Xeon).", "r²SCAN optical spectrum in VASP, 4 runs (100 atoms): 385 to 594 s each on 16 vCPUs (AMD EPYC, Intel Xeon).", "r²SCAN response to a field in VASP (100 atoms): 1,741 s on 16 vCPUs (Intel Xeon).", "r²SCAN+rVV10 force constants in VASP (100 atoms): 558 s on 16 vCPUs (AMD EPYC)."]}